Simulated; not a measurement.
{"formula": "Ba4Pd3O9", "space_group": "P1", "property": "spin–orbit splittings at the band edges", "method": {"name": "r²SCAN with spin–orbit coupling", "program": "dft", "known_error": "In our tests on 11 semiconductors with no atom heavier than tellurium, r²SCAN's split-off energies were typically 5% under the measured ones (in Carrier and Wei, arXiv:cond-mat/0403409), while its gaps are usually too narrow, and its spin splittings have had only one test against measurement (Sakano et al., arXiv:1205.3005)."}, "notes": ["The bands, and so the gap, were made self-consistent with spin–orbit coupling, with no atom moved.", "Coordinates of k are in the reciprocal axes of the conventional cell.", "The remaining notes are on the crystal's structure and ground state.", "In our tests on compounds of Rh, Ir, Pd, Pt or Au with oxygen or a halogen, the gap in r²SCAN was typically 30 to 50% narrower than HSE06's, which may itself be too wide."], "caution": "Some of these results are doubtful; see the notes after them.", "structure": {"cell": {"a": 8.42, "b": 10.1, "c": 10.129, "alpha": 60.42, "beta": 89.91, "gamma": 90.02}, "sites": [["Ba", "1a", 0, 0, 0], ["Ba", "1a", 0.0024, 0.7085, 0.656], ["Ba", "1a", 0.0033, 0.3719, 0.352], ["Ba", "1a", 0.2506, 0.0367, 0.3351], ["Ba", "1a", 0.2516, 0.3686, 0.6623], ["Ba", "1a", 0.2522, 0.6948, 0.9997], ["Ba", "1a", 0.4971, 0.6736, 0.6674], ["Ba", "1a", 0.5036, 0.3839, 0.3174], ["Ba", "1a", 0.5032, 0.0257, 0.0258], ["Ba", "1a", 0.748, 0.0599, 0.3373], ["Ba", "1a", 0.7516, 0.3417, 0.6885], ["Ba", "1a", 0.7533, 0.6931, 0.9837], ["Pd", "1a", 0.091, 0.7015, 0.3257], ["Pd", "1a", 0.1709, 0.0427, 0.6572], ["Pd", "1a", 0.3326, 0.3664, 0.9917], ["Pd", "1a", 0.4129, 0.7027, 0.324], ["Pd", "1a", 0.5092, 0.9672, 0.7298], ["Pd", "1a", 0.6557, 0.3653, 0.9929], ["Pd", "1a", 0.7521, 0.7002, 0.4004], ["Pd", "1a", 0.8478, 0.04, 0.6605], ["Pd", "1a", 0.9942, 0.2952, 0.0667], ["O", "1a", 0.0078, 0.0437, 0.5076], ["O", "1a", 0.0092, 0.1821, 0.6785], ["O", "1a", 0.009, 0.8758, 0.8095], ["O", "1a", 0.1797, 0.2105, 1.0009], ["O", "1a", 0.1796, 0.3751, 0.1363], ["O", "1a", 0.219, 0.53, 0.8197], ["O", "1a", 0.2505, 0.706, 0.4791], ["O", "1a", 0.251, 0.8534, 0.1803], ["O", "1a", 0.2534, 0.5523, 0.3305], ["O", "1a", 0.2846, 0.2159, 0.4933], ["O", "1a", 0.3221, 0.0345, 0.8126], ["O", "1a", 0.3254, 0.8999, 0.6461], ["O", "1a", 0.493, 0.2123, 0.1595], ["O", "1a", 0.4947, 0.3476, 0.8508], ["O", "1a", 0.4955, 0.5161, 0.9893], ["O", "1a", 0.5278, 0.7051, 0.151], ["O", "1a", 0.5637, 0.5482, 0.4767], ["O", "1a", 0.5664, 0.8508, 0.3324], ["O", "1a", 0.6947, 0.8928, 0.6525], ["O", "1a", 0.6983, 0.0236, 0.823], ["O", "1a", 0.7283, 0.2161, 0.4991], ["O", "1a", 0.7745, 0.5282, 0.8195], ["O", "1a", 0.8064, 0.2036, 0.0078], ["O", "1a", 0.8074, 0.3747, 0.1397], ["O", "1a", 0.9362, 0.8528, 0.3271], ["O", "1a", 0.9414, 0.5515, 0.4845], ["O", "1a", 0.9762, 0.6915, 0.1585]], "relaxed_in": "r²SCAN", "starting_structure": "a guess, made by putting other elements into another crystal's structure, and relaxing or resizing it with learned potentials"}, "values": {"r²SCAN_gap_without_the_coupling_eV": 1.66, "r²SCAN_gap_with_the_coupling_eV": 1.64, "valence_top_at": "near k = (0.5, −0.17, 0.33)", "conduction_bottom_at": "Γ", "valence_spin_splitting_meV": 13, "valence_spin_splitting_coefficient_α_eV_Å": 0.06, "conduction_spin_splitting_meV": 0, "conduction_spin_splitting_coefficient_α_eV_Å": "under 0.05"}, "ground_state": {"method": "r²SCAN", "program": "dft", "energy_above_hull_meV_per_atom": 0, "magnetic_order": "none"}, "notes_on_the_results": {"notes": ["r²SCAN's gap with the coupling, 1.64 eV, is well under HSE06's with spin–orbit coupling, 2.99, which can make the spin splittings many times too large.", "Without the coupling, neither edge is a threefold level that lies clear of the other bands, so no split-off energy is given.", "Spins at the valence edge: the band's two branches lie 13 meV apart. The edge lies 0.120 Å⁻¹ from the zone-boundary point k = (0.5, 0, 0.5), where time reversal makes them meet, and 3.5 meV higher than the band there. Near that point they part by 2αk, with a linear coefficient α of 0.06 eV Å roughly along [0 1 3], under 0.05 roughly along [1 3 −2], and next to nothing at right angles to both. The spins mix Rashba's pattern with a radial one. Their component along any one axis makes up at most 86% of their squared length, with each direction of k weighted by its splitting squared. Rashba's pattern makes up 68% of the spins' squared length, with the same weights.", "Spins at the conduction edge: the band's two branches lie within 1 meV of each other. Near Γ they have no splitting that is linear in k, or one with a coefficient under 0.05 eV Å. The fit gives about 0.043, which is too small to be resolved here."]}, "run_times": {"this_property": ["r²SCAN+SOC single point with band energies (48 atoms, 18 k-points, with a search for the band edges over many further k-points): 8.2 min on 16 vCPUs (AMD EPYC)."]}}